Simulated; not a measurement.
{"formula": "Cu3Te2", "space_group": "P-42_1m", "property": "optical response and colour of a metal", "method": {"name": "r²SCAN", "program": "dft", "known_error": "In our tests on 21 metals, its reflectance near 633 nm missed the measured one by 4 percentage points in the median, but by 19 to 28 in copper, TiN and AuAl₂, and in an earlier test by 38 in VN."}, "notes": ["The spectrum is that of independent particles, without local fields or spin–orbit coupling. The free electrons' damping isn't calculated, but taken as 0.1 eV. The transitions between bands are smeared by 0.1 eV, and their lifetimes, which would smooth peaks and dips, are left out.", "A reflectance is a flat surface's at normal incidence, and the colour is that of its mirror reflection in daylight. They and ε are means over polarisations. The film is free-standing and has that mean ε, and the sunlight is AM1.5G. The sphere is far smaller than the wavelength, and a value for a range is a mean over photon energy. The dip is the lowest clear local minimum from 390 to 750 nm, and its place is only rough.", "r²SCAN puts the filled d bands of Cu too high, so any transitions from them begin too low, in a true metal by some tenths of an eV.", "The lowest plasmon is taken as the first energy at which ε₁ rises through zero with an ε₂ under 2, or under 5 if that zero is sharp. The strongest peak of energy loss can lie far higher. Over 8 eV ε₁ often grazes zero, so the plasmon can be many eV wide, and another zero could have counted. Its energy hasn't been tested against measurement."], "structure": {"cell": {"a": 6.559, "c": 4.749}, "sites": [["Cu", "2a", 0, 0, 0], ["Cu", "4e", 0.1424, 0.6424, 0.2188], ["Te", "4e", 0.2614, 0.7614, 0.7208]], "relaxed_in": "r²SCAN", "starting_structure": "a calculated one from the Alexandria database"}, "values": {"unscreened_plasma_energy_of_free_electrons_eV": 2.83, "least_unscreened_plasma_energy_over_polarisations_eV": 2.6, "polarisation_of_plasmon_and_onset": "across c", "lowest_plasmon_eV": 15.95, "interband_onset_eV": null, "reflectance_percent": {"450 nm": 31, "550 nm": 25, "633 nm": 22, "650 nm": 22}, "permittivity_at_633_nm": {"ε1": 4.8, "ε2": 4.1}, "dip_in_reflectance": {"wavelength_nm": 630, "reflectance_percent": 22}, "interband_ε2": {"0.5 eV": 15, "0.75 eV": 18, "1 eV": 18, "1.25 eV": 13, "1.5 eV": 7.2, "2 eV": 3.9, "3 eV": 8.5, "5 eV": 8.9}, "colour_CIELAB": {"L*": 57, "a*": -2, "b*": -10, "C*": 10}, "sunlight_absorbed_by_an_opaque_piece_percent": 63, "daylight_through_a_10_nm_film_percent": 62, "width_of_hyperbolic_range_eV": 0.0, "absorption_of_a_small_sphere_in_water_um2_per_um3": {"400 to 700 nm": 8.6, "700 to 1350 nm": 12}, "mean_interband_ε2_from_800_to_2500_nm": 15}, "ground_state": {"method": "r²SCAN", "program": "dft", "energy_above_hull_meV_per_atom": 12, "magnetic_order": "none"}, "notes_on_the_results": {"notes": ["The free electrons' plasma energy is 2.83 eV (2.9 across c and 2.6 along c). The plasmon is given for light polarised across c, where the crystal conducts best. That polarisation's ε₁ first rises through zero at 0.60 eV, but with an ε₂ of 17 that is too damped to count as a plasmon. The lowest zero that is sharp, or has little loss, is the plasmon at 15.95 eV.", "Up to 8 eV, the mean ε₂ of the transitions between bands has local peaks of 23 at 0.9 eV and 15 at 4.0 eV. For light polarised across c, the ε₂ of the transitions between bands is already over 1 at 0.3 eV, the lowest energy that is looked at, so no onset is given. A clear window, in which it stays under 1 just above the plasmon, is looked for only where the plasmon lies under 5 eV.", "At 633 nm, depending on the polarisation, it reflects 20% across c and 25% along c, a contrast of 5 points.", "Between 0.5 and 5 eV, a small sphere of it in water absorbs with its most prominent peak at 1.64 eV, where its cross-section for each volume is 18 μm² per μm³ and ε is −0.46 + 6.3i for the polarisation that absorbs most. By 5 eV that cross-section has risen further, to 56. The sphere's plasmon needs ε₁ near −3.5 and a small ε₂.", "From 1.13 eV to 1.67 eV, ε₁ is negative for one polarisation and positive for another, and that is the widest of several such stretches. But to count as hyperbolic it has to be larger in size than ε₂ in both, and no such range is 0.05 eV wide. Within that stretch it comes nearest at 1.36 eV, where ε is −4.6 + 12i across c and 3.5 + 6.2i along c.", "The remaining notes are on the crystal's structure and ground state.", "An estimate puts this formula's other structure higher. It rests on a stored DFT result in the DFT code's r²SCAN+rVV10, shifted by a fit to the scale of the DFT code's r²SCAN. Only the shift depends on a structure that a learned potential relaxed."]}, "run_times": {"this_property": ["r²SCAN single point with independent-particle optics (10 atoms, 300 k-points, 150-point k-mesh for the optics, 149 bands, k·p interpolation between the k-points): 1.7 min on 4 vCPUs (Intel Xeon)."]}}